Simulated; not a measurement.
{"material": "amorphous SiO₂/largely crystalline HfO₂ with an oxide layer of 75% Lu and 25% Sr", "family": "dipole layers between amorphous silica and largely crystalline hafnia", "design": {"dopant": "Lu", "codopant": "Sr", "share": 25}, "added_cations_1e14_per_cm2": {"Lu": 5.44, "Sr": 1.81}, "method": "Learned potentials made this structure. NEP89 quenched the two films, and PET-MAD relaxed them, and then, with every mass set to 25 u, melted the middle of the stack at 5000 K, held it at 3200 K for 4.5 ps, cooled it to 1400 K in 9 ps and then to 100 K, and relaxed it. r²SCAN at 500 eV (PAW, Γ point, dipole correction) then relaxed it for up to 12 steps, towards 0.12 eV/Å. Atoms tagged 0 stayed where the potentials put them, and those tagged 2 moved as one body. The undoped stacks' and crystalline oxides' values were calculated beforehand in the DFT code, with the same PAW files. A threshold shift is the vacuum step of a blank, which is the same stack with a layer of HfO₂, less this stack's.", "check_against_measurements": "This method missed its check: for six elements, differences between mean shifts were 0.32 V off, where 0.25 was allowed and predicting no change gives 0.44. That supports a large change's direction, and not its size. The other quantities are unchecked. No measured shift was compared for Lu. Measured with Sr alone, in other stacks: the most negative of five caps of unknown dose (Kirsch et al., Applied Physics Letters, 2008), whose shifts were 0.25 to 0.6 V in size (Sivasubramani et al., VLSI Symposium 2007).", "limits": "There is no silicon channel, gate metal or fixed charge, and the layer was put at the interface by hand. The potentials have no explicit long-range electrostatics. PET-MAD's energies favour large dipoles more than r²SCAN's do, so it probably exaggerates differences between layers. The slab's free faces can set its gap. The melt's height is fixed by an assumed volume for each oxide, which the added thickness mostly repeats.", "note": "This is one small glass. Its step scatters from glass to glass by 0.6 to 1.2 V, depending on the layer, so only the mean of many is a prediction. A state's shares are as the DFT code divides it among the atoms, and another division would give other shares.", "zero_of_the_shifts": "The blank only adds HfO₂ to HfO₂, which should shift nothing, yet its vacuum step lies 0.26 ± 0.05 V from that of the stack with no layer, for an unknown cause. So the zero of these shifts is unsure by about that much, and those from the blank were mostly more negative than the measured ones.", "threshold_shift_of_all_cells_V": {"mean": -0.418, "standard_error": 0.079, "cells": 126, "mean_from_the_stack_with_no_layer": -0.154}, "r2SCAN": {"vacuum_step_hafnia_less_silica_eV": -0.683, "slab_gap_eV": 3.829, "highest_filled_state_shares": {"O": 0.76, "Si": 0.0, "Hf": 0.0, "Lu": 0.22, "Sr": 0.01}, "lowest_empty_state_shares": {"O": 0.58, "Si": 0.11, "Hf": 0.23, "Lu": 0.08, "Sr": 0.01}, "threshold_shift_V": -0.957, "largest_force_left_eV_per_angstrom": 0.084, "dopants": {"Lu": {"effective_coordination_number": 4.82, "oxygen_bond_angstrom": 2.17, "share_of_its_oxygens_on_Si": 0.45, "share_of_its_oxygens_on_Hf": 0.45}, "Sr": {"effective_coordination_number": 4.63, "oxygen_bond_angstrom": 2.468, "share_of_its_oxygens_on_Si": 0.3, "share_of_its_oxygens_on_Hf": 0.5}}, "Si_O_Si_bridges": 44, "oxygens_on_one_Si": 8, "O_O_bonds": 0}, "HSE06_on_that_structure": {"vacuum_step_hafnia_less_silica_eV": -0.78, "slab_gap_eV": 5.007}, "structure_from_the_learned_potentials": {"cell_angstrom": [10.5, 10.5, 29.0], "elements": "O O Si O Si O Si O O O O Si O Si O O Si O O O O O O Si O O O O Si O O O Si Si Si O O Si O O Si O Si O O Si Si O O Si O Si Si O Si Si O O O O O O O O O O O Si O O Si Si O O Hf Hf O O O Hf Hf O O O O Hf Hf O Hf O Hf Hf O O O O O O O Hf Hf O O O O O O O O O Hf Hf O O O Hf Hf O O Hf O Hf O O O O Hf O Hf Hf O Hf Hf O O O O O Hf O Hf O O O Lu O O O Lu Sr O O O O Lu Lu O Sr Lu O O Lu O", "tags": "0000110011101101010100000011000010000101101100111010111101000110010010101112212211121221222121112122111121111221121212222122211122211222121212211111111111111111111", "positions_angstrom": [[2.664, 7.051, 7.487], [5.564, 3.476, 7.959], [6.219, 0.589, 6.989], [2.446, 10.055, 8.899], [4.403, 4.246, 11.924], [9.108, 8.032, 14.778], [6.163, 3.412, 6.458], [1.375, 8.033, 5.454], [0.271, 0.179, 15.743], [6.628, 6.671, 10.058], [1.439, 8.174, 13.787], [8.824, 4.387, 7.276], [5.417, 3.63, 12.984], [7.521, 0.728, 12.432], [7.292, 1.156, 8.101], [0.668, 8.634, 10.39], [5.41, 6.345, 5.965], [3.994, 7.172, 9.79], [6.736, 7.254, 5.655], [7.514, 0.336, 10.811], [0.376, 8.959, 7.706], [8.032, 5.595, 7.956], [9.531, 3.603, 8.517], [0.558, 3.048, 8.539], [3.46, 4.846, 8.537], [6.916, 9.828, 6.254], [7.761, 2.18, 13.065], [2.898, 4.299, 12.539], [0.179, 8.973, 6.108], [4.008, 6.889, 5.271], [3.392, 2.081, 8.559], [5.607, 4.732, 5.641], [10.417, 2.493, 11.249], [7.649, 8.38, 6.446], [3.836, 6.4, 8.414], [9.908, 4.815, 6.136], [5.872, 1.86, 5.992], [8.379, 8.64, 13.545], [5.21, 6.528, 7.563], [9.758, 10.485, 9.328], [10.11, 5.31, 12.893], [7.77, 8.082, 8.057], [5.25, 7.054, 10.813], [9.252, 6.904, 9.828], [9.162, 8.438, 5.809], [3.307, 0.58, 7.936], [7.876, 6.799, 9.013], [8.475, 10.285, 13.369], [8.929, 8.22, 12.038], [0.934, 4.253, 6.03], [0.29, 6.422, 11.844], [4.21, 3.451, 8.823], [8.384, 0.894, 9.536], [5.967, 0.259, 12.785], [0.726, 9.658, 9.101], [5.506, 9.195, 12.946], [0.987, 2.714, 5.409], [4.54, 3.564, 10.438], [1.383, 4.032, 7.56], [1.86, 5.415, 5.397], [4.829, 0.07, 7.685], [1.016, 2.872, 10.062], [8.603, 5.365, 13.386], [2.594, 0.757, 6.482], [7.766, 3.491, 6.477], [9.054, 2.145, 10.417], [0.278, 0.039, 5.601], [2.464, 6.873, 5.867], [5.248, 8.492, 11.516], [0.528, 1.597, 7.79], [10.03, 7.635, 11.039], [1.073, 1.298, 6.26], [2.487, 1.658, 17.762], [4.898, 3.364, 20.114], [9.408, 5.177, 19.472], [2.519, 8.679, 23.309], [1.049, 8.682, 21.915], [2.753, 1.49, 14.193], [9.02, 8.69, 21.708], [2.521, 1.677, 23.308], [9.256, 8.571, 19.443], [10.393, 1.768, 17.993], [5.747, 6.941, 16.486], [1.374, 10.43, 23.729], [0.068, 4.971, 17.901], [2.52, 5.175, 23.306], [10.437, 3.428, 22.193], [10.258, 6.946, 20.128], [7.774, 5.181, 23.293], [3.818, 6.928, 23.678], [5.183, 6.93, 22.203], [3.663, 1.776, 19.502], [3.817, 10.428, 23.684], [7.95, 3.688, 19.077], [5.52, 3.826, 15.725], [3.499, 6.53, 15.012], [9.02, 1.68, 21.711], [2.422, 3.498, 19.562], [1.052, 5.178, 21.91], [5.181, 10.429, 22.205], [3.719, 5.061, 19.538], [7.336, 8.981, 18.793], [7.843, 3.124, 16.048], [2.676, 6.813, 19.331], [3.766, 8.683, 21.723], [2.491, 9.416, 16.327], [8.159, 6.594, 18.696], [4.771, 8.681, 18.132], [5.142, 1.873, 17.988], [6.295, 8.68, 21.909], [5.184, 3.428, 22.202], [1.372, 3.446, 17.663], [10.261, 3.382, 20.126], [6.298, 1.678, 21.916], [5.473, 5.08, 18.191], [10.439, 6.93, 22.191], [3.479, 8.554, 19.678], [9.07, 6.933, 23.661], [6.627, 10.427, 23.727], [7.772, 8.681, 23.294], [9.023, 5.181, 21.708], [6.276, 7.135, 18.436], [1.373, 3.43, 23.729], [9.069, 10.432, 23.671], [3.77, 1.676, 21.722], [4.946, 0.059, 19.98], [1.274, 10.429, 17.57], [2.345, 10.137, 19.346], [7.775, 1.678, 23.298], [10.435, 10.432, 22.196], [3.818, 3.425, 23.678], [6.056, 10.474, 18.158], [9.091, 1.828, 19.568], [6.298, 5.181, 21.908], [6.628, 3.433, 23.724], [1.376, 6.927, 23.724], [7.678, 1.281, 18.15], [9.068, 3.431, 23.664], [4.477, 5.363, 16.27], [3.769, 5.175, 21.722], [6.603, 3.244, 17.66], [1.051, 1.68, 21.913], [6.629, 6.931, 23.722], [9.834, 10.466, 20.041], [1.718, 10.14, 14.302], [10.48, 8.861, 17.941], [0.778, 5.322, 14.038], [0.668, 3.068, 15.748], [2.423, 6.527, 13.184], [0.359, 7.186, 15.971], [5.134, 6.92, 20.088], [10.3, 3.866, 12.139], [4.744, 5.913, 11.865], [4.18, 9.254, 13.848], [1.521, 3.044, 13.691], [4.428, 8.597, 15.875], [0.556, 1.526, 12.361], [4.956, 1.556, 14.704], [9.519, 1.802, 16.068], [5.722, 10.26, 16.238], [6.733, 8.359, 13.616], [7.222, 3.93, 14.05], [2.958, 4.738, 17.387]]}, "structure_after_r2SCAN": {"cell_angstrom": [10.5, 10.5, 29.0], "elements": "O O Si O Si O Si O O O O Si O Si O O Si O O O O O O Si O O O O Si O O O Si Si Si O O Si O O Si O Si O O Si Si O O Si O Si Si O Si Si O O O O O O O O O O O Si O O Si Si O O Hf Hf O O O Hf Hf O O O O Hf Hf O Hf O Hf Hf O O O O O O O Hf Hf O O O O O O O O O Hf Hf O O O Hf Hf O O Hf O Hf O O O O Hf O Hf Hf O Hf Hf O O O O O Hf O Hf O O O Lu O O O Lu Sr O O O O Lu Lu O Sr Lu O O Lu O", "tags": "0000110011101101010100000011000010000101101100111010111101000110010010101112212211121221222121112122111121111221121212222122211122211222121212211111111111111111111", "positions_angstrom": [[2.664, 7.051, 7.487], [5.564, 3.476, 7.959], [6.219, 0.589, 6.989], [2.446, 10.055, 8.899], [4.596, 4.268, 11.845], [8.98, 7.908, 14.841], [6.163, 3.412, 6.458], [1.375, 8.033, 5.454], [0.431, -0.06, 15.224], [6.666, 6.563, 9.993], [1.381, 8.028, 13.381], [8.824, 4.387, 7.276], [5.705, 3.666, 12.789], [7.64, 0.663, 12.436], [7.292, 1.156, 8.101], [0.719, 8.624, 10.381], [5.41, 6.345, 5.965], [3.997, 7.167, 9.79], [6.736, 7.254, 5.655], [7.625, 0.248, 10.825], [0.376, 8.959, 7.706], [8.032, 5.595, 7.956], [9.531, 3.603, 8.517], [0.558, 3.048, 8.539], [3.46, 4.846, 8.537], [6.916, 9.828, 6.254], [8.055, 2.078, 13.092], [3.098, 4.251, 12.442], [0.179, 8.973, 6.108], [4.008, 6.889, 5.271], [3.392, 2.081, 8.559], [5.607, 4.732, 5.641], [10.382, 2.38, 11.175], [7.649, 8.38, 6.446], [3.836, 6.4, 8.414], [9.908, 4.815, 6.136], [5.872, 1.86, 5.992], [8.389, 8.533, 13.552], [5.21, 6.528, 7.563], [9.787, 10.475, 9.313], [10.218, 5.206, 12.761], [7.77, 8.082, 8.057], [5.333, 7.076, 10.72], [9.282, 6.971, 9.789], [9.162, 8.438, 5.809], [3.307, 0.58, 7.936], [7.918, 6.8, 8.998], [8.52, 10.198, 13.433], [9.052, 8.148, 12.086], [0.934, 4.253, 6.03], [0.339, 6.25, 11.619], [4.21, 3.451, 8.823], [8.394, 0.85, 9.503], [6.056, 0.28, 12.73], [0.746, 9.645, 9.099], [5.593, 9.21, 12.681], [0.987, 2.714, 5.409], [4.651, 3.568, 10.381], [1.383, 4.032, 7.56], [1.86, 5.415, 5.397], [4.829, 0.07, 7.685], [1.022, 2.8, 10.044], [8.755, 5.335, 13.348], [2.594, 0.757, 6.482], [7.766, 3.491, 6.477], [9.011, 2.142, 10.333], [0.278, 0.039, 5.601], [2.464, 6.873, 5.867], [5.493, 8.594, 11.194], [0.528, 1.597, 7.79], [10.11, 7.592, 11.03], [1.073, 1.298, 6.26], [2.473, 1.457, 17.258], [5.136, 3.048, 19.466], [9.51, 4.945, 18.938], [2.711, 8.414, 22.737], [1.24, 8.417, 21.343], [2.908, 1.375, 13.771], [9.211, 8.425, 21.136], [2.712, 1.412, 22.736], [9.398, 8.317, 18.916], [10.33, 1.443, 17.344], [5.893, 6.631, 15.97], [1.565, 10.166, 23.157], [0.133, 4.825, 17.335], [2.712, 4.91, 22.734], [10.628, 3.164, 21.621], [10.417, 6.692, 19.575], [7.965, 4.916, 22.721], [4.01, 6.663, 23.106], [5.374, 6.665, 21.631], [3.717, 1.446, 18.943], [4.008, 10.163, 23.112], [8.062, 3.47, 18.736], [5.615, 3.611, 15.453], [3.523, 6.415, 14.727], [9.211, 1.415, 21.139], [2.579, 3.19, 19.133], [1.243, 4.913, 21.338], [5.372, 10.164, 21.633], [3.797, 4.787, 19.027], [7.486, 8.721, 18.257], [7.921, 2.805, 15.902], [2.812, 6.557, 18.796], [3.957, 8.418, 21.151], [2.696, 9.311, 15.856], [8.285, 6.353, 18.192], [4.885, 8.397, 17.593], [5.105, 1.506, 17.38], [6.487, 8.416, 21.337], [5.376, 3.164, 21.63], [1.284, 3.164, 17.325], [10.515, 3.121, 19.436], [6.489, 1.413, 21.344], [5.504, 4.898, 17.758], [10.63, 6.665, 21.619], [3.613, 8.31, 19.142], [9.262, 6.668, 23.089], [6.819, 10.162, 23.155], [7.964, 8.416, 22.722], [9.215, 4.917, 21.136], [6.416, 6.896, 17.898], [1.564, 3.165, 23.157], [9.26, 10.167, 23.099], [3.961, 1.411, 21.15], [5.065, -0.261, 19.471], [1.334, 10.224, 17.042], [2.527, 9.953, 18.824], [7.966, 1.414, 22.727], [10.626, 10.167, 21.624], [4.009, 3.16, 23.106], [6.16, 10.166, 17.69], [9.217, 1.566, 19.021], [6.489, 4.916, 21.336], [6.82, 3.168, 23.152], [1.567, 6.662, 23.152], [7.555, 1.08, 18.032], [9.26, 3.166, 23.092], [4.502, 5.124, 15.892], [3.961, 4.911, 21.15], [6.58, 2.97, 17.476], [1.243, 1.416, 21.342], [6.821, 6.666, 23.15], [10.03, 10.212, 19.486], [1.934, 9.967, 13.829], [10.666, 8.591, 17.461], [0.954, 5.211, 13.812], [0.685, 2.854, 15.315], [2.533, 6.455, 12.879], [0.437, 6.923, 15.649], [5.281, 6.727, 19.558], [10.318, 3.735, 12.067], [4.838, 5.968, 11.814], [4.164, 9.096, 13.394], [1.662, 2.925, 13.423], [4.579, 8.328, 15.398], [0.495, 1.358, 12.246], [4.941, 1.388, 14.741], [9.556, 1.506, 15.212], [5.955, 9.946, 15.755], [6.732, 8.306, 13.415], [7.374, 3.867, 14.026], [2.986, 4.397, 16.942]]}, "run_times": ["melt and quench of 2 cells with the learned potential PET-MAD, 64 runs (163 atoms): 2,035 to 5,457 s each on 4 vCPUs (AMD EPYC, Intel Xeon).", "r²SCAN relaxation, 127 runs (163 atoms): 138 to 1,285 s each on 16 vCPUs (AMD EPYC, Intel Xeon).", "HSE06 single point, 4 runs (163 atoms): 678 to 1,212 s each on 16 vCPUs (Intel Xeon)."]}